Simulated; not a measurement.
{"formula": "Ru2Sb3As", "space_group": "Pm", "property": "electric field gradients and quadrupole couplings", "method": {"name": "r²SCAN", "program": "dft", "known_error": "In our tests on 74 crystals, 83 quadrupole couplings of various elements lay typically 10% from the measured ones, and within 25% four times in five, though small ones can be far off."}, "notes": ["The gradients are for atoms at rest. Vzz is the tensor's principal value of largest size. A coupling is the size of eQVzz/h, for the isotope's tabulated quadrupole moment Q (Stone, IAEA, INDC(NDS)-0833, 2021). A site's number counts its element's sites in the structure's order.", "Spin–orbit coupling is left out, which can move the gradients at and beside Sb. In our tests it moved some heavy elements' by next to nothing, and Bi's in Bi₂Se₃ by over half."], "caution": "Some of these results are doubtful; see the notes after them.", "structure": {"cell": {"a": 5.848, "b": 3.167, "c": 6.598, "beta": 91.24}, "sites": [["Ru", "1a", 0, 0, 0], ["Ru", "1b", 0.4784, 0.5, 0.4829], ["Sb", "1a", 0.1669, 0, 0.6357], ["Sb", "1a", 0.8023, 0, 0.3508], ["Sb", "1b", 0.6572, 0.5, 0.8593], ["As", "1b", 0.2995, 0.5, 0.1331]], "relaxed_in": "r²SCAN", "starting_structure": "a calculated one from the Open Quantum Materials Database"}, "values": {"sites": {"Ru1": {"Vzz_1e21_V_per_m2": -16.4, "asymmetry": 0.97, "isotope": "101Ru", "quadrupole_coupling_size_MHz": 182, "highest_NQR_line_MHz": 48.4}, "Ru2": {"Vzz_1e21_V_per_m2": 12.8, "asymmetry": 0.6, "isotope": "101Ru", "quadrupole_coupling_size_MHz": 142, "highest_NQR_line_MHz": 40.2}, "Sb1": {"Vzz_1e21_V_per_m2": -25.9, "asymmetry": 0.72, "isotope": "121Sb", "quadrupole_coupling_size_MHz": 340, "highest_NQR_line_MHz": 94.3}, "Sb2": {"Vzz_1e21_V_per_m2": -25.7, "asymmetry": 0.74, "isotope": "121Sb", "quadrupole_coupling_size_MHz": 338, "highest_NQR_line_MHz": 93.2}, "Sb3": {"Vzz_1e21_V_per_m2": -25.5, "asymmetry": 0.69, "isotope": "121Sb", "quadrupole_coupling_size_MHz": 334, "highest_NQR_line_MHz": 93.0}, "As": {"Vzz_1e21_V_per_m2": -16.3, "asymmetry": 0.3, "Vzz_axis": "at 45° to its shortest bond (to Ru)", "isotope": "75As", "quadrupole_coupling_size_MHz": 122, "highest_NQR_line_MHz": 62.0}}}, "ground_state": {"method": "r²SCAN", "program": "dft", "energy_above_hull_meV_per_atom": 37, "magnetic_order": "none"}, "notes_on_the_results": {"notes": ["By Löwdin's projections, As's p orbital along the axis of Vzz holds 1.26 electrons, and the two across it 1.06 each on average. These counts move charge from anions to cations, so they compare only between sites with like neighbours, and to about 0.03 electron. In our tests such counts followed large changes of a gradient, but not always those of about 10%.", "Where the asymmetry is near 1, Vzz's sign and axis say little.", "The remaining notes are on the crystal's structure and ground state.", "In r²SCAN, a gap as narrow as this crystal's is often half the real one, or less."]}, "run_times": {"this_property": ["r²SCAN single point with electric field gradients (6 atoms, 320 k-points): 18 s on 4 vCPUs (AMD EPYC).", "r²SCAN single point (6 atoms, 320 k-points): 29 s on 4 vCPUs (AMD EPYC).", "Together these used 3.1 vCPU-minutes."]}}